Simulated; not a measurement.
{"formula": "CrFe4", "space_group": "Fmmm", "property": "magnetic moments under pressure", "method": {"name": "r²SCAN, from cells of slightly less and more volume with the shape and atoms relaxed, at 0 K", "program": "dft", "known_error": "In our tests of r²SCAN on three strongly magnetic metals, the net moment's fall with pressure was within 12% of the measured one in two of them, but three times too small in YFe₂, and in 29 crystals whose d ln m/d ln V was 1 or more, another meta-GGA found no magnetic order in half, and typically differed by a factor of two in the rest."}, "notes": ["The remaining notes are on the crystal's structure and ground state.", "r²SCAN puts the magnetic metals Cr, Fe and Co too low in energy beside many of their compounds, so one that has been made can seem unstable, most of all where that element is among its competing phases.", "r²SCAN can give a metal moments that are too large, or that the real one lacks, and can choose the wrong order."], "structure": {"cell": {"a": 2.864, "b": 3.996, "c": 20.173}, "sites": [["Cr", "4a", 0, 0, 0], ["Fe", "8i", 0, 0, 0.1999], ["Fe", "8i", 0, 0, 0.4004]], "relaxed_in": "r²SCAN", "starting_structure": "a calculated one from the Materials Project"}, "values": {"log_moment_slope_with_log_volume": 0.98, "hydrostatic_bulk_modulus_GPa": 180}, "ground_state": {"method": "r²SCAN", "program": "dft", "energy_above_hull_meV_per_atom": 99, "magnetic_order": "ferrimagnetic"}, "notes_on_the_results": {"notes": ["With 2% less and more volume (steps of 0.02 in ln V), and the shape and atoms relaxed, in the same magnetic order, the pressure changes by +3.78 and −3.44 GPa, which is a bulk modulus of 180 GPa. Each 1% of volume changes a by 0.32%, b by 0.34% and c by 0.34%.", "The integral of the spin density's size, which is 2.41 μB per atom, changes by −1.98% when squeezed and by +1.92% when stretched, so d ln m/d ln V is 0.98. The net moment changes by −0.109 and +0.109 μB per formula unit."]}, "run_times": {"this_property": ["r²SCAN relaxation in a fixed cell, 6 runs (5 atoms, 1,600 k-points, spin-polarised): from 8 s (1 step) to 22 s (3 steps) on 16 vCPUs (AMD EPYC), summing to 93 s."]}}